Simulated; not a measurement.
{"step": "Al(N(CH3)2)2(dmap)* → Al(N(CH3)2)2* + dmap*", "abbreviations": {"dmap": "1-dimethylamino-2-propoxide, C5H12NO"}, "face": "η₂-CuAl(001)", "about": "Part of a network of reactions for the thermal atomic layer deposition of CuAl on itself. The slab was cut from the crystal at rev-vdW-DF2's lattice (a = 12.064, b = 4.085, c = 6.914 Å), and is 11.3 Å thick, with its lowest 70% of atoms held and Al and Cu outermost. That cell is monoclinic, with β = 124.9°. In rev-vdW-DF2 it had the lowest surface energy of 43 endings of 6 low-index faces that aren't polar, each in its smallest cell, at chemical potentials midway between those of the film's equilibria with its two neighbouring solids. In rev-vdW-DF2's tests of this slab with Cl, CO and an adatom, a finer k-mesh than the energies' moved an energy of adsorption by up to 0.02 eV (1.6%), a wider cell (where the site was the same) by 0.01 eV (1.1%), and more held layers by 0.05 eV (3.6%), where the percentages are of those energies' mean size. The film is taken to be this form of the crystal, though it may grow in another, or be amorphous.", "method": "Plane-wave PAW DFT in our DFT code. rev-vdW-DF2 made the structures and vibrations, from starts that learned potentials proposed, and r²SCAN+rVV10, optB88-vdW and RPBE are single points on those structures. optB88-vdW is close kin to rev-vdW-DF2, so their agreement shows little, and RPBE has no dispersion, so it binds large fragments too weakly. A star marks what is adsorbed. Each fragment is alone in its cell on a clean face, where a film that grows is crowded and rough. Energies are electronic, with no zero-point energy unless they say so. The slab is Al72Cu66, with its lowest 96 atoms held, in a cell of 1.48 nm² by 30 Å, with a dipole correction. Its k-mesh is 2×2 shifted for structures and 3×3 shifted for energies, which are extrapolated from a Gaussian smearing of 0.2 eV. Each energy had a search for lower electronic states. rev-vdW-DF2's also tested for a magnet, and the other methods have spin only where it found one. Wavenumbers are with the slab held still, so by the reduced mass the stretch of a bond to one of its atoms is too low, by up to about half where that atom is much the lighter. Reactants and products are each at their lowest found, and apart, from runs that aren't among those timed here. Free molecules and solids were relaxed in rev-vdW-DF2 too, in cells and meshes of their own, and each method has one cutoff for them and the slab. Atoms count as bonded within 1.22 times the sum of their covalent radii plus 0.1 Å, and hollows of different stacking aren't told apart.", "search": "The learned potential PET-MAD began 32 scans, and refined the lowest, which it also tried at 24 other places. Another learned potential climbed from 32 copies of the lowest tops. DFT tried 1 of the lowest paths, and a lower one may exist. Moves between sites and conformers are taken to be faster than the step. One calculator jumped between all these structures, which is the likely cause of any warning on its trajectory's energy.", "known_errors": ["Against 15 barriers of small molecules on Ru, Rh, Ir and NiAl, derived from measurements (three are those of functionals that match molecular beams, one of them RPBE), the mean absolute error was 0.41 eV (46% of the mean size) in rev-vdW-DF2, 0.50 (55%) in r²SCAN+rVV10, 0.35 (39%) in optB88-vdW and 0.16 (18%) in RPBE. On average rev-vdW-DF2 put the 7 from the gas 0.56 eV (77%) too low, the 5 splittings on the surface 0.29 eV (31%) too low and the 3 recombinations 0.28 eV (22%) too high. In rev-vdW-DF2, 29 differences between them of over 0.2 eV (0.87 on average) were 58% off, and 86% had the right sign. So rev-vdW-DF2 missed our pass mark (0.2 eV and 25%, with differences under 50% off and 85% right in sign). RPBE met it. Trends between faces are barely tested. No measured case had a halogen, a precursor or a large ligand, or was on Mo or a silicide.", "In all 26 whole reactions that were checked against tabulated enthalpies (of metal halides, carbonyls and RuO₄), all four methods put the way from the gaseous precursor to the film too far uphill, by a mean 1.6 to 1.9 eV a molecule (47% to 57% of the mean size). Their spread doesn't show this error, and how it's shared among the steps is unknown.", "A random 162 steps were searched again on PET-MAD alone, about three times as hard and from another seed. In rev-vdW-DF2 its top was over 0.1 eV lower (about 14% of a typical barrier) in 24, and that much higher in 11. Only 10 of the lower ones were converged saddles that lead to the products, and those were at most 0.5 eV lower.", "As a test of the program alone, VASP made r²SCAN+rVV10 single points on the same structures for 1099 steps of smaller fragments without spin. Its barriers differed from our DFT code's by a mean 0.004 eV (0.6% of their mean size), and by at most 0.03."], "outcome": "The top is a saddle that was converged on DFT's forces, with a negative curvature along its mode. DFT relaxations from its two sides gave the structures before and after it. Those could stop at 0.05 eV/Å, so either may be a shelf and no true minimum.", "top_above_the_reactants_eV": {"rev-vdW-DF2": 1.0, "r²SCAN+rVV10": 1.19, "optB88-vdW": 0.92, "RPBE": 0.53, "range": "0.66 eV, 73% of their mean size (0.27 eV without RPBE)"}, "top_above_the_free_molecule_eV": {"rev-vdW-DF2": -2.33, "r²SCAN+rVV10": -2.54, "optB88-vdW": -2.52, "RPBE": -0.38, "range": "2.16 eV, 111% of their mean size (0.21 eV without RPBE)", "signs": "agree"}, "reaction_energy_eV": {"rev-vdW-DF2": 0.06, "r²SCAN+rVV10": 0.31, "optB88-vdW": 0.02, "RPBE": -0.24, "range": "0.55 eV, 349% of their mean size (0.29 eV without RPBE)", "signs": "differ, but only by RPBE's"}, "rates": {"about": "By transition-state theory, at kT/h over the highest in free energy of the top and the two sides, with no tunnelling, diffusion or count of equivalent paths. Where two fragments meet, a constant is per site, and is to be multiplied by both coverages. The adsorbate's atoms vibrate harmonically on a rigid slab, with imaginary modes and those under 50 cm⁻¹ raised to that, which understates the entropy of what is loosely bound.", "°C": [200, 300, 400], "forward": {"rev-vdW-DF2_zero_point_change_to_the_top_eV": -0.07, "rev-vdW-DF2_prefactor_over_the_top_at_300_°C_per_s": "1.9e+14", "log10_rate_constant_per_s": {"rev-vdW-DF2": [4.2, 6.1, 7.4], "r²SCAN+rVV10": [2.2, 4.4, 5.9], "optB88-vdW": [5.1, 6.7, 7.9], "RPBE": [9.3, 10.2, 10.9], "range": [7.1, 5.8, 5.0], "range_without_RPBE": [2.9, 2.3, 2.0]}}, "backward": {"rev-vdW-DF2_zero_point_change_to_the_top_eV": -0.04, "rev-vdW-DF2_prefactor_over_the_top_at_300_°C_per_s": "2.4e+13", "log10_rate_constant_per_s": {"rev-vdW-DF2": [3.8, 5.5, 6.7], "r²SCAN+rVV10": [4.5, 6.0, 7.2], "optB88-vdW": [4.1, 5.8, 7.0], "RPBE": [5.7, 7.0, 8.0], "range": [1.9, 1.5, 1.3], "range_without_RPBE": [0.7, 0.5, 0.5]}}, "from_the_gas": {"about": "Of an ideal gas that is trapped at every collision, and then either leaves or takes this step, on 15 sites a nm².", "collisions_per_site_and_s_at_10_Pa": [5500.0, 5000.0, 4600.0], "log10_chance_per_collision": {"rev-vdW-DF2": [0.0, 0.0, 0.0], "r²SCAN+rVV10": [0.0, 0.0, 0.0], "optB88-vdW": [0.0, 0.0, 0.0], "RPBE": [-4.2, -4.7, -5.0], "range": [4.2, 4.7, 5.0], "range_without_RPBE": [0.0, 0.0, 0.0]}}}, "in_rev-vdW-DF2": {"apart": {"Al(N(CH3)2)2(dmap)*": "Al to 3 Al and 2 Cu; O to 1 Al; N to 1 Al (×3)", "Al(N(CH3)2)2*": "Al to 3 Al and 2 Cu; N to 1 Al (×2)", "dmap*": "O to 2 Al; N to 1 Al"}, "along_the_path": {"before": {"eV_against_the_top_on_the_structures_mesh": -0.36, "parting_Al1–O8_Å": 1.94, "bonded": "Al to 2 Al and 1 Cu; O to 1 Al; N to 1 Al (×2)"}, "top": {"eV_against_the_top_on_the_structures_mesh": 0.0, "parting_Al1–O8_Å": 3.12, "bonded": "Al to 2 Al and 1 Cu; O to 1 Al; N to 1 Al (×2)"}, "after": {"eV_against_the_top_on_the_structures_mesh": 0.0, "parting_Al1–O8_Å": 3.48, "bonded": "Al to 2 Al and 1 Cu; O to 1 Al; N to 1 Al (×2)"}}, "at_the_top": {"bonds_to_the_slab_Å": {"Al1–Cu(s)": [2.3], "Al1–Al(s)": [2.79, 3.0], "O8–Al(s)": [1.78], "N12–Al(s)": [2.19], "N25–Al(s)": [2.06]}, "own_bonds_Å": {"C2–C6": 1.53, "C6–O8": 1.41, "C6–C9": 1.53, "C9–N12": 1.5, "N12–C13": 1.49, "N12–C17": 1.49, "Al1–N25": 1.96, "C21–N25": 1.48, "N25–C26": 1.48, "Al1–N34": 1.8, "C30–N34": 1.45, "N34–C35": 1.45}, "bader_charge_e": -0.69, "bader_charges_e": {"Al1": 1.99, "C2": -0.0, "C6": 0.58, "O8": -1.37, "C9": 0.26, "N12": -1.1, "C13": 0.28, "C17": 0.27, "C21": 0.29, "N25": -1.49, "C26": 0.28, "C30": 0.34, "N34": -1.41, "C35": 0.36}, "work_function_eV": {"clean": 4.1, "with_it": 3.04}, "d_band_centre_of_the_bonded_atoms_when_clean_eV": -3.42, "largest_move_of_a_slab_atom_Å": 0.46, "wavenumbers_cm-1": "25i 58 63 70 73 84 89 100 115 137 154 178 180 183 192 201 213 220 231 235 246 249 266 278 289 300 320 338 346 355 381 401 437 445 480 488 506 527 638 798 862 886 888 929 969 969 997 1018 1052 1061 1074 1077 1080 1083 1095 1124 1129 1138 1157 1160 1165 1207 1211 1255 1269 1302 1341 1348 1357 1381 1385 1391 1401 1409 1415 1415 1416 1417 1421 1422 1425 1430 1431 1438 1439 1442 1449 1450 1452 1467 2844 2845 2851 2868 2879 2883 2887 2896 2903 2914 2918 2939 2943 2945 2958 2980 2983 2985 2987 2996 3000 3021 3023 3044", "structure_Å": "Al1 0.00 0.00 2.08; C2 1.54 -3.29 3.54; H3 1.71 -3.85 4.48; H4 1.19 -4.00 2.77; H5 0.75 -2.55 3.71; C6 2.81 -2.57 3.08; H7 3.14 -1.91 3.91; O8 2.58 -1.75 1.96; C9 3.89 -3.64 2.86; H10 4.02 -4.16 3.82; H11 3.54 -4.37 2.12; N12 5.25 -3.17 2.42; C13 5.60 -1.86 3.04; H14 6.63 -1.60 2.75; H15 5.54 -1.94 4.14; H16 4.93 -1.09 2.67; C17 6.23 -4.18 2.90; H18 7.24 -3.93 2.54; H19 6.22 -4.20 4.00; H20 5.96 -5.17 2.50; C21 0.44 2.78 2.90; H22 0.44 2.62 3.99; H23 0.99 3.72 2.68; H24 -0.61 2.92 2.57; N25 1.06 1.64 2.19; C26 2.43 1.46 2.70; H27 2.89 0.56 2.25; H28 2.42 1.31 3.80; H29 3.06 2.33 2.48; C30 -1.88 -1.44 3.64; H31 -1.63 -2.37 4.19; H32 -2.78 -1.00 4.12; H33 -2.15 -1.72 2.61; N34 -0.77 -0.50 3.63; C35 -0.37 -0.12 4.97; H36 -1.19 0.40 5.52; H37 -0.08 -1.00 5.58; H38 0.50 0.56 4.95; Al(s) 0.86 1.82 0.14; Cu(s) 0.01 -0.65 -0.12; Al(s) -1.92 0.86 -0.05; Al(s) 2.11 -2.04 0.27; Al(s) 5.56 -3.02 0.26"}}, "notes": ["Whatever has over nine atoms other than H is in a wider cell than the rest. Each energy is taken against its own cell's clean slab.", "No barrier was sought between the gas and its adsorbed state."], "run_times": ["a search for a fragment's poses with the learned potential PET-MAD (176 atoms): 1,776 s on 16 vCPUs (AMD EPYC).", "a search for a step's saddles with the learned potential PET-MAD (176 atoms): 3,773 s on 16 vCPUs (AMD EPYC).", "rev-vdW-DF2 search for a saddle and its ends in our DFT code, with the learned potential PET-MAD choosing the steps, 2 runs (176 atoms): 619 to 640 s each on 16 vCPUs (AMD EPYC).", "rev-vdW-DF2 relaxation of a slab in our DFT code (138 atoms): 83 s on 16 vCPUs (AMD EPYC).", "rev-vdW-DF2 single point on a slab in our DFT code, with a search for lower electronic states, 3 runs (138 to 176 atoms): 58 to 1,075 s each on 16 vCPUs (AMD EPYC, Intel Xeon).", "r²SCAN+rVV10 single point on a slab in our DFT code, with a search for lower electronic states, 2 runs (138 to 176 atoms): 311 to 1,435 s each on 16 vCPUs (AMD EPYC, Intel Xeon).", "optB88-vdW single point on a slab in our DFT code, with a search for lower electronic states, 2 runs (138 to 176 atoms): 238 to 241 s each on 16 vCPUs (Intel Xeon).", "RPBE single point on a slab in our DFT code, with a search for lower electronic states, 2 runs (138 to 176 atoms): 166 to 200 s each on 16 vCPUs (Intel Xeon).", "searches for saddles and their ends with a learned potential, and not DFT (176 atoms): 16 s on one shared H100.", "rev-vdW-DF2 force constants of an adsorbate by finite differences in our DFT code, 7 runs (176 atoms): 1,020 to 3,620 s each on 16 vCPUs (AMD EPYC, Intel Xeon)."]}